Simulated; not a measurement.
{"material": "amorphous Dy₀.₇Hf₀.₃O₁.₆₅ on 4H-SiC", "family": "amorphous insulators on GaN and silicon carbide", "design": {"channel": "4H-SiC", "host": "Dy", "guest": "Hf", "share": 0.3, "nitrogen": 0}, "what": "one periodic stack of amorphous Dy₀.₇Hf₀.₃O₁.₆₅ and 4H-SiC(0001), with two interfaces", "formula": "Dy24Hf10C120H24O68Si120", "method": "Quenched from the melt with the learned potential PET-MAD, and partly relaxed in r²SCAN (our DFT code) with the channel's inner planes held. The barriers use this stack's line-up, HSE06 edges for the channel, and dielectric-dependent PBE0 edges for the vibrating glass. The channel is two mirrored halves, whose backs are capped with hydrogen and face each other across a gap.", "check_against_measurements": {"summary": "Barriers for holes were compared with 18 photoemission values from three groups, mostly of simple oxides on GaN. A change of insulator within one group's values was 0.63 eV off, against 1.03 eV for predicting no change, but among the metal oxides alone it was hardly better than predicting no change. Barriers for electrons failed the same check (1.6 eV off, no better than no change), and oxynitrides, the interface's own dipole and the other properties are unchecked.", "properties": {"barrier for holes": {"bar": "missed, with an error in a change of 0.63 eV, where 0.5 was allowed and predicting no change gives 1.03", "least_change_taken_as_resolved": "0.65 eV"}}, "failed": {"barrier for electrons": "an error in a change of 1.63 eV, against a bar of 0.50 and 1.60 for predicting no change"}}, "known_limit": "Against 12 measured cases on GaN and SiC, ten of this method's conduction edges were within about 0.8 eV, as often high as low. MgO's was about 3 eV too low, and that of an oxide of Al and Ti 1.5 eV too high. So a change in the barrier for electrons between insulators was no better than predicting none. Where our DFT code holds a lanthanide's 4f shell in the core, it uses pslibrary's PAW files with an added f projector. That projector was set by agreement with VASP, so a repeat in VASP isn't wholly independent.", "caveats": ["The learned potential treated Dy as Y. DFT has Dy with its 4f shell in the core, so the edges leave out any 4f levels.", "By our own rule, a cell is partly crystallised if its cations' strongest Bragg peak is over half a perfect crystal's. Glassy ones have 0.15 to 0.4 of it, and some lie between.", "The hybrid's gaps of these glasses can miss those of real films by about 2 eV either way. Silica's is 9.9 eV against a measured 8.9 (Afanas'ev and Stesmans, 2000), and MgO's barriers on GaN are 2.3 eV for holes and 0.1 for electrons, against a measured 1.2 and 2.8 (Supardan and colleagues, 2019)."], "quench_ps": 13.8, "partly_crystallised": false, "strongest_bragg_peak_of_the_cations": 0.312, "barriers_ev": {"electrons": 0.043, "holes": 2.689}, "r2scan_gap_at_one_k_point_ev": 2.429, "largest_force_left_ev_angstrom": 0.13, "structure_from_learned_potential": {"lattice_angstrom": [[9.228, 5.328, 0.0], [-9.228, 5.328, 0.0], [0.0, 0.0, 44.834]], "sites_fractional": [["Si", 0.0003, 0.5053, 0.6118], ["Si", 0.175, 0.835, 0.611], ["Si", 0.0004, 0.998, 0.612], ["Si", 0.1664, 0.3365, 0.6121], ["Si", 0.3344, 0.668, 0.6113], ["Si", 0.3319, 0.1666, 0.6133], ["Si", 0.4961, 0.4996, 0.6103], ["Si", 0.6668, 0.8348, 0.6116], ["Si", 0.5053, 0.0037, 0.6128], ["Si", 0.6659, 0.3371, 0.6127], ["Si", 0.8348, 0.6702, 0.6094], ["Si", 0.8371, 0.1723, 0.611], ["C", 0.1685, 0.6671, 0.5969], ["C", 0.339, 0.0046, 0.598], ["C", 0.1661, 0.168, 0.5987], ["C", 0.3315, 0.5001, 0.5967], ["C", 0.5011, 0.8362, 0.5978], ["C", 0.4985, 0.333, 0.5979], ["C", 0.6652, 0.6677, 0.5971], ["C", 0.8351, 0.0021, 0.5978], ["C", 0.669, 0.1712, 0.5981], ["C", 0.8315, 0.5008, 0.5973], ["C", 0.0047, 0.8353, 0.597], ["C", 0.0019, 0.3375, 0.5976], ["Si", 0.1669, 0.6666, 0.5551], ["Si", 0.3347, 0.0011, 0.5556], ["Si", 0.1667, 0.1669, 0.5558], ["Si", 0.3325, 0.4997, 0.555], ["Si", 0.4999, 0.8341, 0.5555], ["Si", 0.4996, 0.3328, 0.5555], ["Si", 0.666, 0.6669, 0.555], ["Si", 0.8337, 0.0004, 0.5554], ["Si", 0.6668, 0.1676, 0.5555], ["Si", 0.8327, 0.4996, 0.5552], ["Si", 0.0011, 0.8339, 0.5551], ["Si", 0.0006, 0.3342, 0.5553], ["C", 0.1667, 0.5, 0.5412], ["C", 0.3333, 0.8333, 0.5412], ["C", 0.1667, 1.0, 0.5412], ["C", 0.3333, 0.3333, 0.5412], ["C", 0.5, 0.6667, 0.5412], ["C", 0.5, 0.1667, 0.5412], ["C", 0.6667, 0.5, 0.5412], ["C", 0.8333, 0.8333, 0.5412], ["C", 0.6667, 1.0, 0.5412], ["C", 0.8333, 0.3333, 0.5412], ["C", 0.0, 0.6667, 0.5412], ["C", 0.0, 0.1667, 0.5412], ["Si", 0.1667, 0.5, 0.4989], ["Si", 0.3333, 0.8333, 0.4989], ["Si", 0.1667, 1.0, 0.4989], ["Si", 0.3333, 0.3333, 0.4989], ["Si", 0.5, 0.6667, 0.4989], ["Si", 0.5, 0.1667, 0.4989], ["Si", 0.6667, 0.5, 0.4989], ["Si", 0.8333, 0.8333, 0.4989], ["Si", 0.6667, 1.0, 0.4989], ["Si", 0.8333, 0.3333, 0.4989], ["Si", 0.0, 0.6667, 0.4989], ["Si", 0.0, 0.1667, 0.4989], ["C", 0.1667, 0.6667, 0.4849], ["C", 0.3333, 0.0, 0.4849], ["C", 0.1667, 0.1667, 0.4849], ["C", 0.3333, 0.5, 0.4849], ["C", 0.5, 0.8333, 0.4849], ["C", 0.5, 0.3333, 0.4849], ["C", 0.6667, 0.6667, 0.4849], ["C", 0.8333, 0.0, 0.4849], ["C", 0.6667, 0.1667, 0.4849], ["C", 0.8333, 0.5, 0.4849], ["C", 0.0, 0.8333, 0.4849], ["C", 0.0, 0.3333, 0.4849], ["Si", 0.1667, 0.6667, 0.4427], ["Si", 0.3333, 0.0, 0.4427], ["Si", 0.1667, 0.1667, 0.4427], ["Si", 0.3333, 0.5, 0.4427], ["Si", 0.5, 0.8333, 0.4427], ["Si", 0.5, 0.3333, 0.4427], ["Si", 0.6667, 0.6667, 0.4427], ["Si", 0.8333, 0.0, 0.4427], ["Si", 0.6667, 0.1667, 0.4427], ["Si", 0.8333, 0.5, 0.4427], ["Si", 0.0, 0.8333, 0.4427], ["Si", 0.0, 0.3333, 0.4427], ["C", 1.0, 0.5, 0.4288], ["C", 0.1667, 0.8333, 0.4288], ["C", 0.0, 0.0, 0.4288], ["C", 0.1667, 0.3333, 0.4288], ["C", 0.3333, 0.6667, 0.4288], ["C", 0.3333, 0.1667, 0.4288], ["C", 0.5, 0.5, 0.4288], ["C", 0.6667, 0.8333, 0.4288], ["C", 0.5, 1.0, 0.4288], ["C", 0.6667, 0.3333, 0.4288], ["C", 0.8333, 0.6667, 0.4288], ["C", 0.8333, 0.1667, 0.4288], ["Si", 1.0, 0.5, 0.3866], ["Si", 0.1667, 0.8333, 0.3866], ["Si", 0.0, 0.0, 0.3866], ["Si", 0.1667, 0.3333, 0.3866], ["Si", 0.3333, 0.6667, 0.3866], ["Si", 0.3333, 0.1667, 0.3866], ["Si", 0.5, 0.5, 0.3866], ["Si", 0.6667, 0.8333, 0.3866], ["Si", 0.5, 1.0, 0.3866], ["Si", 0.6667, 0.3333, 0.3866], ["Si", 0.8333, 0.6667, 0.3866], ["Si", 0.8333, 0.1667, 0.3866], ["C", 0.1667, 0.6667, 0.3725], ["C", 0.3333, 0.0, 0.3725], ["C", 0.1667, 0.1667, 0.3725], ["C", 0.3333, 0.5, 0.3725], ["C", 0.5, 0.8333, 0.3725], ["C", 0.5, 0.3333, 0.3725], ["C", 0.6667, 0.6667, 0.3725], ["C", 0.8333, 0.0, 0.3725], ["C", 0.6667, 0.1667, 0.3725], ["C", 0.8333, 0.5, 0.3725], ["C", 0.0, 0.8333, 0.3725], ["C", 0.0, 0.3333, 0.3725], ["H", 0.1667, 0.6667, 0.3487], ["H", 0.3333, 0.0, 0.3487], ["H", 0.1667, 0.1667, 0.3487], ["H", 0.3333, 0.5, 0.3487], ["H", 0.5, 0.8333, 0.3487], ["H", 0.5, 0.3333, 0.3487], ["H", 0.6667, 0.6667, 0.3487], ["H", 0.8333, 0.0, 0.3487], ["H", 0.6667, 0.1667, 0.3487], ["H", 0.8333, 0.5, 0.3487], ["H", 0.0, 0.8333, 0.3487], ["H", 0.0, 0.3333, 0.3487], ["Si", 0.9985, 0.4937, 0.9989], ["Si", 0.1641, 0.8261, 1.0], ["Si", 0.0067, 0.9977, 0.0006], ["Si", 0.1632, 0.326, 0.9999], ["Si", 0.3318, 0.6591, 0.9963], ["Si", 0.3345, 0.1666, 0.0017], ["Si", 0.4982, 0.4995, 0.9994], ["Si", 0.6704, 0.8365, 0.9994], ["Si", 0.4966, 0.9941, 0.9985], ["Si", 0.6698, 0.3303, 0.0002], ["Si", 0.8299, 0.6657, 0.0001], ["Si", 0.8332, 0.1653, 0.0017], ["C", 0.1668, 0.6612, 0.0126], ["C", 0.3315, 0.9959, 0.0134], ["C", 0.1678, 0.1642, 0.0151], ["C", 0.3312, 0.4957, 0.0132], ["C", 0.4985, 0.829, 0.0122], ["C", 0.5034, 0.3345, 0.0136], ["C", 0.6643, 0.6663, 0.0137], ["C", 0.8378, 0.9994, 0.014], ["C", 0.6631, 0.1613, 0.014], ["C", 0.834, 0.4991, 0.0135], ["C", 0.9995, 0.829, 0.0143], ["C", 0.9996, 0.3313, 0.0145], ["Si", 0.167, 0.6654, 0.0554], ["Si", 0.333, 0.9989, 0.0559], ["Si", 0.1666, 0.1664, 0.0566], ["Si", 0.333, 0.4998, 0.0555], ["Si", 0.4992, 0.8322, 0.0552], ["Si", 0.5009, 0.3341, 0.0561], ["Si", 0.6659, 0.6666, 0.0559], ["Si", 0.8342, 0.9997, 0.0562], ["Si", 0.6654, 0.1654, 0.0561], ["Si", 0.8337, 0.5, 0.0559], ["Si", 0.9999, 0.8325, 0.0563], ["Si", 0.0003, 0.3336, 0.0563], ["C", 0.1667, 0.5, 0.0701], ["C", 0.3333, 0.8333, 0.0701], ["C", 0.1667, 1.0, 0.0701], ["C", 0.3333, 0.3333, 0.0701], ["C", 0.5, 0.6667, 0.0701], ["C", 0.5, 0.1667, 0.0701], ["C", 0.6667, 0.5, 0.0701], ["C", 0.8333, 0.8333, 0.0701], ["C", 0.6667, 1.0, 0.0701], ["C", 0.8333, 0.3333, 0.0701], ["C", 0.0, 0.6667, 0.0701], ["C", 0.0, 0.1667, 0.0701], ["Si", 0.1667, 0.5, 0.1123], ["Si", 0.3333, 0.8333, 0.1123], ["Si", 0.1667, 1.0, 0.1123], ["Si", 0.3333, 0.3333, 0.1123], ["Si", 0.5, 0.6667, 0.1123], ["Si", 0.5, 0.1667, 0.1123], ["Si", 0.6667, 0.5, 0.1123], ["Si", 0.8333, 0.8333, 0.1123], ["Si", 0.6667, 1.0, 0.1123], ["Si", 0.8333, 0.3333, 0.1123], ["Si", 0.0, 0.6667, 0.1123], ["Si", 0.0, 0.1667, 0.1123], ["C", 0.1667, 0.6667, 0.1264], ["C", 0.3333, 0.0, 0.1264], ["C", 0.1667, 0.1667, 0.1264], ["C", 0.3333, 0.5, 0.1264], ["C", 0.5, 0.8333, 0.1264], ["C", 0.5, 0.3333, 0.1264], ["C", 0.6667, 0.6667, 0.1264], ["C", 0.8333, 0.0, 0.1264], ["C", 0.6667, 0.1667, 0.1264], ["C", 0.8333, 0.5, 0.1264], ["C", 0.0, 0.8333, 0.1264], ["C", 0.0, 0.3333, 0.1264], ["Si", 0.1667, 0.6667, 0.1685], ["Si", 0.3333, 0.0, 0.1685], ["Si", 0.1667, 0.1667, 0.1685], ["Si", 0.3333, 0.5, 0.1685], ["Si", 0.5, 0.8333, 0.1685], ["Si", 0.5, 0.3333, 0.1685], ["Si", 0.6667, 0.6667, 0.1685], ["Si", 0.8333, 0.0, 0.1685], ["Si", 0.6667, 0.1667, 0.1685], ["Si", 0.8333, 0.5, 0.1685], ["Si", 0.0, 0.8333, 0.1685], ["Si", 0.0, 0.3333, 0.1685], ["C", 1.0, 0.5, 0.1824], ["C", 0.1667, 0.8333, 0.1824], ["C", 0.0, 0.0, 0.1824], ["C", 0.1667, 0.3333, 0.1824], ["C", 0.3333, 0.6667, 0.1824], ["C", 0.3333, 0.1667, 0.1824], ["C", 0.5, 0.5, 0.1824], ["C", 0.6667, 0.8333, 0.1824], ["C", 0.5, 1.0, 0.1824], ["C", 0.6667, 0.3333, 0.1824], ["C", 0.8333, 0.6667, 0.1824], ["C", 0.8333, 0.1667, 0.1824], ["Si", 1.0, 0.5, 0.2246], ["Si", 0.1667, 0.8333, 0.2246], ["Si", 0.0, 0.0, 0.2246], ["Si", 0.1667, 0.3333, 0.2246], ["Si", 0.3333, 0.6667, 0.2246], ["Si", 0.3333, 0.1667, 0.2246], ["Si", 0.5, 0.5, 0.2246], ["Si", 0.6667, 0.8333, 0.2246], ["Si", 0.5, 1.0, 0.2246], ["Si", 0.6667, 0.3333, 0.2246], ["Si", 0.8333, 0.6667, 0.2246], ["Si", 0.8333, 0.1667, 0.2246], ["C", 0.1667, 0.6667, 0.2387], ["C", 0.3333, 0.0, 0.2387], ["C", 0.1667, 0.1667, 0.2387], ["C", 0.3333, 0.5, 0.2387], ["C", 0.5, 0.8333, 0.2387], ["C", 0.5, 0.3333, 0.2387], ["C", 0.6667, 0.6667, 0.2387], ["C", 0.8333, 0.0, 0.2387], ["C", 0.6667, 0.1667, 0.2387], ["C", 0.8333, 0.5, 0.2387], ["C", 0.0, 0.8333, 0.2387], ["C", 0.0, 0.3333, 0.2387], ["H", 0.1667, 0.6667, 0.2626], ["H", 0.3333, 0.0, 0.2626], ["H", 0.1667, 0.1667, 0.2626], ["H", 0.3333, 0.5, 0.2626], ["H", 0.5, 0.8333, 0.2626], ["H", 0.5, 0.3333, 0.2626], ["H", 0.6667, 0.6667, 0.2626], ["H", 0.8333, 0.0, 0.2626], ["H", 0.6667, 0.1667, 0.2626], ["H", 0.8333, 0.5, 0.2626], ["H", 0.0, 0.8333, 0.2626], ["H", 0.0, 0.3333, 0.2626], ["O", 0.4152, 0.1756, 0.7546], ["Hf", 0.6007, 0.743, 0.7392], ["Hf", 0.4872, 0.9466, 0.9186], ["O", 0.8196, 0.8691, 0.9056], ["Dy", 0.2907, 0.4558, 0.8037], ["Dy", 0.1986, 0.9654, 0.7545], ["O", 0.69, 0.8538, 0.9629], ["Dy", 0.7676, 0.122, 0.7415], ["O", 0.1537, 0.8172, 0.963], ["O", 0.3188, 0.8423, 0.7625], ["O", 0.6896, 0.6352, 0.7559], ["Dy", 0.4938, 0.1714, 0.6806], ["O", 0.2116, 0.5066, 0.8812], ["O", 0.8306, 0.1681, 0.9655], ["O", 0.713, 0.9055, 0.7114], ["O", 0.842, 0.1789, 0.648], ["O", 0.8037, 0.8443, 0.8305], ["O", 0.9383, 0.6721, 0.8477], ["O", 0.0979, 0.0432, 0.7839], ["O", 0.6547, 0.3417, 0.6504], ["Dy", 0.9997, 0.5786, 0.808], ["O", 0.4975, 0.5005, 0.962], ["O", 0.1424, 0.2966, 0.837], ["Hf", 0.0222, 0.3421, 0.8673], ["O", 0.7477, 0.4605, 0.7881], ["O", 0.1682, 0.3434, 0.6498], ["O", 0.3411, 0.6586, 0.6474], ["O", 0.7216, 0.5245, 0.9112], ["O", 0.9998, 0.2539, 0.908], ["Dy", 0.2034, 0.9978, 0.9348], ["O", 0.5202, 0.6019, 0.7028], ["O", 0.8785, 0.6334, 0.7036], ["Dy", 0.1927, 0.6151, 0.7464], ["O", 0.6937, 0.0665, 0.9093], ["O", 0.822, 0.6713, 0.9636], ["O", 0.1788, 0.5218, 0.7019], ["O", 0.8354, 0.6787, 0.6457], ["O", 0.6671, 0.1537, 0.7913], ["Dy", 0.4175, 0.2373, 0.8668], ["Hf", 0.3335, 0.5144, 0.6762], ["Hf", 0.7834, 0.49, 0.8704], ["O", 0.1913, 0.8349, 0.6467], ["O", 0.3955, 0.5983, 0.7565], ["Hf", 0.8199, 0.53, 0.7423], ["O", 0.124, 0.4925, 0.7872], ["O", 0.9392, 0.4733, 0.8972], ["O", 0.1502, 0.3082, 0.964], ["O", 0.4234, 0.1084, 0.9108], ["O", 0.4848, 0.9835, 0.9617], ["O", 0.61, 0.4762, 0.8483], ["Dy", 0.1123, 0.1508, 0.6835], ["O", 0.4623, 0.6639, 0.8214], ["O", 0.6697, 0.845, 0.648], ["Dy", 0.6634, 0.6271, 0.8109], ["O", 0.0145, 0.6729, 0.7615], ["O", 0.9234, 0.1655, 0.7024], ["Dy", 0.252, 0.4512, 0.9283], ["O", 0.001, 0.9866, 0.6488], ["Dy", 0.6557, 0.6892, 0.9306], ["Dy", 0.0272, 0.8105, 0.6743], ["O", 0.3386, 0.1736, 0.9653], ["Dy", 0.3636, 0.7084, 0.8628], ["Hf", 0.7047, 0.0101, 0.6745], ["Dy", 0.8893, 0.0459, 0.9361], ["Dy", 0.4737, 0.8739, 0.7969], ["O", 0.1863, 0.0314, 0.8545], ["Dy", 0.7206, 0.9091, 0.8685], ["O", 0.1424, 0.9848, 0.7083], ["O", 0.8765, 0.3797, 0.7335], ["Dy", 0.022, 0.053, 0.8254], ["O", 0.055, 0.8249, 0.9046], ["O", 0.6461, 0.9027, 0.7685], ["O", 0.9863, 0.4819, 0.962], ["O", 0.3279, 0.6424, 0.9599], ["O", 0.485, 0.4964, 0.647], ["O", 0.3277, 0.1625, 0.65], ["O", 0.4836, 0.1656, 0.8263], ["Hf", 0.549, 0.2686, 0.7885], ["O", 0.3053, 0.8417, 0.8906], ["Hf", 0.1385, 0.832, 0.8645], ["Dy", 0.8161, 0.2943, 0.9294], ["O", 0.6517, 0.2682, 0.8741], ["Dy", 0.9664, 0.6414, 0.9342], ["Hf", 0.6891, 0.1706, 0.838], ["Dy", 0.67, 0.5414, 0.6765], ["O", 0.6776, 0.3248, 0.9634], ["O", 0.8555, 0.1309, 0.8504], ["O", 0.2157, 0.7449, 0.8321], ["O", 0.5305, 0.0182, 0.65], ["O", 0.6149, 0.3891, 0.715], ["O", 0.9921, 0.5091, 0.6476], ["Dy", 0.9552, 0.3776, 0.6853], ["O", 0.2992, 0.3303, 0.7022], ["O", 0.6325, 0.1073, 0.7049], ["O", 0.0263, 0.9987, 0.9638], ["O", 0.8845, 0.3878, 0.84], ["Dy", 0.5098, 0.3278, 0.936], ["O", 0.3704, 0.3519, 0.9038], ["Dy", 0.4431, 0.4035, 0.7384], ["O", 0.5583, 0.9539, 0.8443], ["O", 0.4581, 0.4018, 0.7906], ["O", 0.5186, 0.7709, 0.9009]]}, "structure_after_r2scan": {"lattice_angstrom": [[9.228, 5.328, 0.0], [-9.228, 5.328, 0.0], [0.0, 0.0, 44.834]], "sites_fractional": [["Si", 0.9999, 0.5064, 0.6118], ["Si", 0.1746, 0.8356, 0.611], ["Si", 1.0, 0.999, 0.6117], ["Si", 0.166, 0.3374, 0.6119], ["Si", 0.3339, 0.6692, 0.6113], ["Si", 0.3311, 0.1676, 0.613], ["Si", 0.4963, 0.5011, 0.6103], ["Si", 0.6664, 0.8362, 0.6114], ["Si", 0.504, 0.0046, 0.6125], ["Si", 0.6656, 0.3387, 0.6126], ["Si", 0.8345, 0.6711, 0.6094], ["Si", 0.8371, 0.1733, 0.6108], ["C", 0.1681, 0.6679, 0.5968], ["C", 0.3381, 0.0053, 0.5979], ["C", 0.1656, 0.169, 0.5986], ["C", 0.3315, 0.5013, 0.5969], ["C", 0.5005, 0.837, 0.5978], ["C", 0.4983, 0.3343, 0.598], ["C", 0.6652, 0.669, 0.5972], ["C", 0.8347, 0.0031, 0.5978], ["C", 0.6688, 0.1722, 0.5982], ["C", 0.8315, 0.502, 0.5973], ["C", 0.0042, 0.8361, 0.597], ["C", 0.0017, 0.3385, 0.5976], ["Si", 0.1668, 0.6665, 0.5551], ["Si", 0.3347, 0.0011, 0.5556], ["Si", 0.1665, 0.1671, 0.5557], ["Si", 0.3325, 0.4998, 0.555], ["Si", 0.4998, 0.8341, 0.5554], ["Si", 0.4996, 0.333, 0.5555], ["Si", 0.666, 0.667, 0.555], ["Si", 0.8337, 0.0005, 0.5554], ["Si", 0.6667, 0.1678, 0.5556], ["Si", 0.8326, 0.4997, 0.5552], ["Si", 0.0011, 0.8339, 0.5551], ["Si", 0.0006, 0.3344, 0.5553], ["C", 0.1667, 0.5, 0.5412], ["C", 0.3333, 0.8333, 0.5412], ["C", 0.1667, 1.0, 0.5412], ["C", 0.3333, 0.3333, 0.5412], ["C", 0.5, 0.6667, 0.5412], ["C", 0.5, 0.1667, 0.5412], ["C", 0.6667, 0.5, 0.5412], ["C", 0.8333, 0.8333, 0.5412], ["C", 0.6667, 1.0, 0.5412], ["C", 0.8333, 0.3333, 0.5412], ["C", 0.0, 0.6667, 0.5412], ["C", 0.0, 0.1667, 0.5412], ["Si", 0.1667, 0.5, 0.4989], ["Si", 0.3333, 0.8333, 0.4989], ["Si", 0.1667, 1.0, 0.4989], ["Si", 0.3333, 0.3333, 0.4989], ["Si", 0.5, 0.6667, 0.4989], ["Si", 0.5, 0.1667, 0.4989], ["Si", 0.6667, 0.5, 0.4989], ["Si", 0.8333, 0.8333, 0.4989], ["Si", 0.6667, 1.0, 0.4989], ["Si", 0.8333, 0.3333, 0.4989], ["Si", 0.0, 0.6667, 0.4989], ["Si", 0.0, 0.1667, 0.4989], ["C", 0.1667, 0.6667, 0.4849], ["C", 0.3333, 0.0, 0.4849], ["C", 0.1667, 0.1667, 0.4849], ["C", 0.3333, 0.5, 0.4849], ["C", 0.5, 0.8333, 0.4849], ["C", 0.5, 0.3333, 0.4849], ["C", 0.6667, 0.6667, 0.4849], ["C", 0.8333, 0.0, 0.4849], ["C", 0.6667, 0.1667, 0.4849], ["C", 0.8333, 0.5, 0.4849], ["C", 0.0, 0.8333, 0.4849], ["C", 0.0, 0.3333, 0.4849], ["Si", 0.1667, 0.6667, 0.4427], ["Si", 0.3333, 0.0, 0.4427], ["Si", 0.1667, 0.1667, 0.4427], ["Si", 0.3333, 0.5, 0.4427], ["Si", 0.5, 0.8333, 0.4427], ["Si", 0.5, 0.3333, 0.4427], ["Si", 0.6667, 0.6667, 0.4427], ["Si", 0.8333, 0.0, 0.4427], ["Si", 0.6667, 0.1667, 0.4427], ["Si", 0.8333, 0.5, 0.4427], ["Si", 0.0, 0.8333, 0.4427], ["Si", 0.0, 0.3333, 0.4427], ["C", 1.0, 0.5, 0.4288], ["C", 0.1667, 0.8333, 0.4288], ["C", 0.0, 0.0, 0.4288], ["C", 0.1667, 0.3333, 0.4288], ["C", 0.3333, 0.6667, 0.4288], ["C", 0.3333, 0.1667, 0.4288], ["C", 0.5, 0.5, 0.4288], ["C", 0.6667, 0.8333, 0.4288], ["C", 0.5, 1.0, 0.4288], ["C", 0.6667, 0.3333, 0.4288], ["C", 0.8333, 0.6667, 0.4288], ["C", 0.8333, 0.1667, 0.4288], ["Si", 1.0, 0.5, 0.3866], ["Si", 0.1667, 0.8333, 0.3866], ["Si", 0.0, 0.0, 0.3866], ["Si", 0.1667, 0.3333, 0.3866], ["Si", 0.3333, 0.6667, 0.3866], ["Si", 0.3333, 0.1667, 0.3866], ["Si", 0.5, 0.5, 0.3866], ["Si", 0.6667, 0.8333, 0.3866], ["Si", 0.5, 1.0, 0.3866], ["Si", 0.6667, 0.3333, 0.3866], ["Si", 0.8333, 0.6667, 0.3866], ["Si", 0.8333, 0.1667, 0.3866], ["C", 0.1667, 0.6667, 0.3725], ["C", 0.3333, 0.0, 0.3725], ["C", 0.1667, 0.1667, 0.3725], ["C", 0.3333, 0.5, 0.3725], ["C", 0.5, 0.8333, 0.3725], ["C", 0.5, 0.3333, 0.3725], ["C", 0.6667, 0.6667, 0.3725], ["C", 0.8333, 0.0, 0.3725], ["C", 0.6667, 0.1667, 0.3725], ["C", 0.8333, 0.5, 0.3725], ["C", 0.0, 0.8333, 0.3725], ["C", 0.0, 0.3333, 0.3725], ["H", 0.1667, 0.6667, 0.3487], ["H", 0.3333, 0.0, 0.3487], ["H", 0.1667, 0.1667, 0.3487], ["H", 0.3333, 0.5, 0.3487], ["H", 0.5, 0.8333, 0.3487], ["H", 0.5, 0.3333, 0.3487], ["H", 0.6667, 0.6667, 0.3487], ["H", 0.8333, 0.0, 0.3487], ["H", 0.6667, 0.1667, 0.3487], ["H", 0.8333, 0.5, 0.3487], ["H", 0.0, 0.8333, 0.3487], ["H", 0.0, 0.3333, 0.3487], ["Si", 0.9979, 0.4934, 0.9989], ["Si", 0.1632, 0.826, 0.9998], ["Si", 0.0054, 0.9975, 0.0007], ["Si", 0.1622, 0.3257, 0.9999], ["Si", 0.3316, 0.6601, 0.9964], ["Si", 0.3328, 0.1651, 0.0018], ["Si", 0.4964, 0.4984, 0.9994], ["Si", 0.6689, 0.8355, 0.9993], ["Si", 0.4961, 0.9943, 0.999], ["Si", 0.6691, 0.33, 0.0003], ["Si", 0.8288, 0.6651, 0.0], ["Si", 0.8321, 0.1649, 0.0019], ["C", 0.1663, 0.6614, 0.0124], ["C", 0.3306, 0.9953, 0.0135], ["C", 0.167, 0.164, 0.0151], ["C", 0.3302, 0.4957, 0.0131], ["C", 0.4982, 0.8291, 0.0123], ["C", 0.5021, 0.3335, 0.0134], ["C", 0.6632, 0.6654, 0.0135], ["C", 0.8365, 0.9989, 0.0139], ["C", 0.6627, 0.1614, 0.0142], ["C", 0.8335, 0.499, 0.0134], ["C", 0.9984, 0.8286, 0.0141], ["C", 0.9988, 0.3309, 0.0145], ["Si", 0.1668, 0.6654, 0.0553], ["Si", 0.3327, 0.9986, 0.056], ["Si", 0.1665, 0.1663, 0.0566], ["Si", 0.3327, 0.4996, 0.0555], ["Si", 0.4992, 0.832, 0.0553], ["Si", 0.5007, 0.3339, 0.056], ["Si", 0.6656, 0.6664, 0.0559], ["Si", 0.8341, 0.9997, 0.0561], ["Si", 0.6654, 0.1654, 0.0562], ["Si", 0.8337, 0.5, 0.0558], ["Si", 0.9997, 0.8324, 0.0562], ["Si", 0.0002, 0.3335, 0.0563], ["C", 0.1667, 0.5, 0.0701], ["C", 0.3333, 0.8333, 0.0701], ["C", 0.1667, 1.0, 0.0701], ["C", 0.3333, 0.3333, 0.0701], ["C", 0.5, 0.6667, 0.0701], ["C", 0.5, 0.1667, 0.0701], ["C", 0.6667, 0.5, 0.0701], ["C", 0.8333, 0.8333, 0.0701], ["C", 0.6667, 1.0, 0.0701], ["C", 0.8333, 0.3333, 0.0701], ["C", 0.0, 0.6667, 0.0701], ["C", 0.0, 0.1667, 0.0701], ["Si", 0.1667, 0.5, 0.1123], ["Si", 0.3333, 0.8333, 0.1123], ["Si", 0.1667, 1.0, 0.1123], ["Si", 0.3333, 0.3333, 0.1123], ["Si", 0.5, 0.6667, 0.1123], ["Si", 0.5, 0.1667, 0.1123], ["Si", 0.6667, 0.5, 0.1123], ["Si", 0.8333, 0.8333, 0.1123], ["Si", 0.6667, 1.0, 0.1123], ["Si", 0.8333, 0.3333, 0.1123], ["Si", 0.0, 0.6667, 0.1123], ["Si", 0.0, 0.1667, 0.1123], ["C", 0.1667, 0.6667, 0.1264], ["C", 0.3333, 0.0, 0.1264], ["C", 0.1667, 0.1667, 0.1264], ["C", 0.3333, 0.5, 0.1264], ["C", 0.5, 0.8333, 0.1264], ["C", 0.5, 0.3333, 0.1264], ["C", 0.6667, 0.6667, 0.1264], ["C", 0.8333, 0.0, 0.1264], ["C", 0.6667, 0.1667, 0.1264], ["C", 0.8333, 0.5, 0.1264], ["C", 0.0, 0.8333, 0.1264], ["C", 0.0, 0.3333, 0.1264], ["Si", 0.1667, 0.6667, 0.1685], ["Si", 0.3333, 0.0, 0.1685], ["Si", 0.1667, 0.1667, 0.1685], ["Si", 0.3333, 0.5, 0.1685], ["Si", 0.5, 0.8333, 0.1685], ["Si", 0.5, 0.3333, 0.1685], ["Si", 0.6667, 0.6667, 0.1685], ["Si", 0.8333, 0.0, 0.1685], ["Si", 0.6667, 0.1667, 0.1685], ["Si", 0.8333, 0.5, 0.1685], ["Si", 0.0, 0.8333, 0.1685], ["Si", 0.0, 0.3333, 0.1685], ["C", 1.0, 0.5, 0.1824], ["C", 0.1667, 0.8333, 0.1824], ["C", 0.0, 0.0, 0.1824], ["C", 0.1667, 0.3333, 0.1824], ["C", 0.3333, 0.6667, 0.1824], ["C", 0.3333, 0.1667, 0.1824], ["C", 0.5, 0.5, 0.1824], ["C", 0.6667, 0.8333, 0.1824], ["C", 0.5, 1.0, 0.1824], ["C", 0.6667, 0.3333, 0.1824], ["C", 0.8333, 0.6667, 0.1824], ["C", 0.8333, 0.1667, 0.1824], ["Si", 1.0, 0.5, 0.2246], ["Si", 0.1667, 0.8333, 0.2246], ["Si", 0.0, 0.0, 0.2246], ["Si", 0.1667, 0.3333, 0.2246], ["Si", 0.3333, 0.6667, 0.2246], ["Si", 0.3333, 0.1667, 0.2246], ["Si", 0.5, 0.5, 0.2246], ["Si", 0.6667, 0.8333, 0.2246], ["Si", 0.5, 1.0, 0.2246], ["Si", 0.6667, 0.3333, 0.2246], ["Si", 0.8333, 0.6667, 0.2246], ["Si", 0.8333, 0.1667, 0.2246], ["C", 0.1667, 0.6667, 0.2387], ["C", 0.3333, 0.0, 0.2387], ["C", 0.1667, 0.1667, 0.2387], ["C", 0.3333, 0.5, 0.2387], ["C", 0.5, 0.8333, 0.2387], ["C", 0.5, 0.3333, 0.2387], ["C", 0.6667, 0.6667, 0.2387], ["C", 0.8333, 0.0, 0.2387], ["C", 0.6667, 0.1667, 0.2387], ["C", 0.8333, 0.5, 0.2387], ["C", 0.0, 0.8333, 0.2387], ["C", 0.0, 0.3333, 0.2387], ["H", 0.1667, 0.6667, 0.2626], ["H", 0.3333, 0.0, 0.2626], ["H", 0.1667, 0.1667, 0.2626], ["H", 0.3333, 0.5, 0.2626], ["H", 0.5, 0.8333, 0.2626], ["H", 0.5, 0.3333, 0.2626], ["H", 0.6667, 0.6667, 0.2626], ["H", 0.8333, 0.0, 0.2626], ["H", 0.6667, 0.1667, 0.2626], ["H", 0.8333, 0.5, 0.2626], ["H", 0.0, 0.8333, 0.2626], ["H", 0.0, 0.3333, 0.2626], ["O", 0.4111, 0.1795, 0.754], ["Hf", 0.6024, 0.7512, 0.7392], ["Hf", 0.4808, 0.9379, 0.9197], ["O", 0.818, 0.8668, 0.9053], ["Dy", 0.2842, 0.4485, 0.8042], ["Dy", 0.1964, 0.9709, 0.7543], ["O", 0.6872, 0.8503, 0.9627], ["Dy", 0.7692, 0.1273, 0.7408], ["O", 0.152, 0.8174, 0.9627], ["O", 0.3128, 0.8468, 0.7625], ["O", 0.687, 0.6404, 0.7562], ["Dy", 0.4932, 0.1751, 0.6799], ["O", 0.2057, 0.5031, 0.8823], ["O", 0.8274, 0.1657, 0.9657], ["O", 0.7102, 0.9133, 0.7113], ["O", 0.8433, 0.1803, 0.648], ["O", 0.8016, 0.8425, 0.8306], ["O", 0.9354, 0.6667, 0.8476], ["O", 0.0975, 0.0509, 0.7846], ["O", 0.6538, 0.3448, 0.6504], ["Dy", 0.9941, 0.5721, 0.8076], ["O", 0.4932, 0.4981, 0.9617], ["O", 0.1371, 0.2944, 0.8379], ["Hf", 0.0161, 0.3386, 0.8684], ["O", 0.7444, 0.466, 0.7878], ["O", 0.1672, 0.3445, 0.6497], ["O", 0.3397, 0.6609, 0.6475], ["O", 0.7193, 0.5205, 0.9111], ["O", 0.9928, 0.2468, 0.9084], ["Dy", 0.195, 0.9957, 0.9348], ["O", 0.5173, 0.6056, 0.7035], ["O", 0.8749, 0.6469, 0.7045], ["Dy", 0.1878, 0.6189, 0.7461], ["O", 0.6856, 0.0591, 0.9101], ["O", 0.8193, 0.6691, 0.9634], ["O", 0.1803, 0.5244, 0.7021], ["O", 0.835, 0.6796, 0.6457], ["O", 0.6785, 0.1724, 0.7903], ["Dy", 0.4151, 0.2276, 0.8678], ["Hf", 0.333, 0.5168, 0.6756], ["Hf", 0.7787, 0.4837, 0.8701], ["O", 0.1914, 0.8362, 0.6467], ["O", 0.3999, 0.6237, 0.7586], ["Hf", 0.8193, 0.5355, 0.7418], ["O", 0.1228, 0.4903, 0.7862], ["O", 0.9339, 0.467, 0.8973], ["O", 0.1494, 0.3074, 0.964], ["O", 0.4188, 0.1043, 0.9112], ["O", 0.4846, 0.9851, 0.9621], ["O", 0.6073, 0.4727, 0.8482], ["Dy", 0.1146, 0.1533, 0.6831], ["O", 0.4575, 0.653, 0.8223], ["O", 0.669, 0.8475, 0.648], ["Dy", 0.6604, 0.6231, 0.8107], ["O", 0.0128, 0.6739, 0.7622], ["O", 0.9281, 0.1687, 0.7027], ["Dy", 0.2539, 0.4526, 0.9291], ["O", 0.0009, 0.9885, 0.6486], ["Dy", 0.6543, 0.6859, 0.9305], ["Dy", 0.0269, 0.8154, 0.6736], ["O", 0.3351, 0.1686, 0.9654], ["Dy", 0.3605, 0.701, 0.8631], ["Hf", 0.7027, 0.0135, 0.6737], ["Dy", 0.8835, 0.0412, 0.9366], ["Dy", 0.4609, 0.848, 0.7955], ["O", 0.1841, 0.0259, 0.8544], ["Dy", 0.716, 0.9061, 0.8681], ["O", 0.1439, 0.9878, 0.7081], ["O", 0.8814, 0.3899, 0.7323], ["Dy", 0.0197, 0.0519, 0.8265], ["O", 0.0556, 0.818, 0.9042], ["O", 0.6467, 0.9121, 0.7684], ["O", 0.9864, 0.4806, 0.962], ["O", 0.3295, 0.6462, 0.9598], ["O", 0.4853, 0.4996, 0.6471], ["O", 0.3264, 0.1644, 0.6497], ["O", 0.4824, 0.1671, 0.8254], ["Hf", 0.5472, 0.2693, 0.7878], ["O", 0.3069, 0.8404, 0.8894], ["Hf", 0.1361, 0.8256, 0.8641], ["Dy", 0.8097, 0.2887, 0.9299], ["O", 0.647, 0.2619, 0.8734], ["Dy", 0.9613, 0.6361, 0.9343], ["Hf", 0.6849, 0.1663, 0.8362], ["Dy", 0.6692, 0.5448, 0.6763], ["O", 0.6772, 0.3256, 0.9634], ["O", 0.8509, 0.1275, 0.8509], ["O", 0.2098, 0.7321, 0.8322], ["O", 0.5283, 0.0208, 0.6499], ["O", 0.6175, 0.396, 0.7157], ["O", 0.9916, 0.5108, 0.6476], ["Dy", 0.9583, 0.3785, 0.685], ["O", 0.3018, 0.3336, 0.7021], ["O", 0.6373, 0.1177, 0.7041], ["O", 0.0234, 0.9976, 0.9638], ["O", 0.8809, 0.3841, 0.8399], ["Dy", 0.5045, 0.3231, 0.9367], ["O", 0.3671, 0.3475, 0.9039], ["Dy", 0.4458, 0.4107, 0.7381], ["O", 0.556, 0.9486, 0.8417], ["O", 0.4555, 0.4047, 0.7898], ["O", 0.5157, 0.7646, 0.901]]}, "definitions": "The barrier for holes is the channel's valence edge less the insulator's, and that for electrons is the insulator's conduction edge less the channel's. By our own rule, the glass's valence edge passes over one filled level for every 20 anions, which in oxides usually puts it 0.2 to 0.7 eV under the highest, and with nitrogen can put it further. Its conduction edge passes over up to as many empty levels that are spread over fewer than ten atoms.", "run_times": ["r²SCAN and HSE06 on the channel's crystal in our DFT code (8 atoms): 8 s on 16 vCPUs (Intel Xeon).", "melt, quench and vibrations of the glass with PET-MAD, 6 runs (98 atoms): 1,525 to 2,389 s each on 4 vCPUs (AMD EPYC).", "r²SCAN relaxation of the glass in our DFT code, 6 runs (98 atoms): 122 to 829 s each on 16 vCPUs (AMD EPYC).", "levels of the glass in our DFT code, once with HSE06 and twice with dielectric-dependent PBE0, 6 runs (98 atoms): 315 to 816 s each on 16 vCPUs (AMD EPYC, Intel Xeon).", "melt and quench of the insulator on the channel with PET-MAD, 10 runs (270 atoms): 960 to 3,672 s each on 16 vCPUs (AMD EPYC).", "r²SCAN relaxation of the stack in our DFT code, 10 runs (366 atoms): 210 to 663 s each on 16 vCPUs (AMD EPYC, Intel Xeon)."]}